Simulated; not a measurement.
{"formula": "AgSbCl6", "space_group": "C2/m", "property": "Mössbauer parameters", "of": {"nucleus": "121Sb"}, "method": {"name": "r²SCAN+rVV10", "program": "dft", "known_error": "In our tests its isomer shifts missed 16 measured ones by 0.5 mm/s on average, and its quadrupole couplings missed 83 measured ones of various elements, three of them Sb's, by 10% in the median."}, "notes": ["The parameters are for atoms at rest. Velocities are for the γ ray of 37.13 keV. The coupling is eQVzz, for the ground level's tabulated quadrupole moment Q of −543 mb (Stone, IAEA, INDC(NDS)-0833, 2021).", "The isomer shift is against InSb, from the density at the nucleus by a straight line that is fitted to the measured shifts of 16 sites. In our tests that line put InSb itself at +0.47 mm/s, and not at zero. How well it ranks similar crystals hasn't been tested.", "Spin–orbit coupling is left out, which can move the gradients at and beside Sb. In our tests it moved some heavy elements' by next to nothing, and Bi's in Bi₂Se₃ by over half.", "The remaining notes are on the crystal's structure and ground state.", "r²SCAN+rVV10 puts Cu's and Ag's filled d levels too high, so such a compound's gap is typically 1 to 2 eV too narrow, and can close."], "structure": {"cell": {"a": 6.429, "b": 10.663, "c": 6.267, "beta": 107.64}, "sites": [["Ag", "2a", 0, 0, 0], ["Sb", "2d", 0, 0.5, 0.5], ["Cl", "4i", 0.2593, 0, 0.7245], ["Cl", "8j", 0.2184, 0.3396, 0.7372]], "relaxed_in": "r²SCAN+rVV10", "starting_structure": "a calculated one from the Open Quantum Materials Database"}, "values": {"sites": {"Sb": {"isomer_shift_mm_per_s": 3.67, "quadrupole_coupling_mm_per_s": 1.2, "Vzz_1e21_V_per_m2": -2.73, "asymmetry": 0.55, "Vzz_axis": "towards a neighbouring Cl"}}}, "ground_state": {"method": "r²SCAN+rVV10", "program": "dft", "energy_above_hull_meV_per_atom": 17, "magnetic_order": "none"}, "notes_on_the_results": {"notes": ["By Löwdin's projections, Sb's valence shell holds 1.31 s and 2.15 p electrons, of which the p orbital along the axis of Vzz holds 0.72 electrons, and the two across it 0.72 each on average. These counts move charge from anions to cations, so they compare only between sites with like neighbours, and to about 0.03 electron. In our tests an imbalance of under 0.2 electron followed the gradient poorly. In a few test crystals an s electron was worth about −19 mm/s of shift, and a p electron +1.", "The remaining notes are on the crystal's structure and ground state.", "The crystal lies 17 meV per atom above another structure of this formula, one built by analogy with a form of NaSbCl₆, in space group P4_2/m."]}, "run_times": {"this_property": ["r²SCAN+rVV10 single point with electric field gradients (8 atoms, 192 k-points): 23 s on 4 vCPUs (Intel Xeon).", "r²SCAN+rVV10 single point (8 atoms, 192 k-points): 31 s on 4 vCPUs (Intel Xeon).", "Together these used 3.6 vCPU-minutes."]}}